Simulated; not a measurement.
{"film": "amorphous silicon oxycarbide with 9% C and no H", "guest": "Ga", "charge": "+1", "method": "Plane-wave PAW DFT in our DFT code, at Γ, in fixed periodic cells with one added atom of the guest. Many starts were proposed by a learned potential, and r²SCAN found every structure here, with a cutoff of 330 eV, coarse grids and a held total spin. Energies are single points at those structures, with a free spin and the program's search for lower electronic states, in r²SCAN, r²SCAN+rVV10 and PBEsol at 570 eV, and in HSE06 and DD-PBE0 at 510 eV. (The cutoffs are smooth, and the program's warnings quote their upper ends, 10% higher.) Another method may prefer another site, spin or path than r²SCAN's. DD-PBE0 is PBE0 with 1/ε∞ of exact exchange, here 0.39. A full shell with a wide gap was tested for a magnetic state only in r²SCAN. There is no spin–orbit coupling, and no thermal or zero-point term. A cell's highest filled and lowest empty Kohn–Sham levels are given where they lie at the guest, shifted for its images, which can put them outside the gap.", "cells": "The film is modelled by 5 periodic cells, with no surface, which were chosen from 12 for a low energy and a wide gap. Each was built from chosen groups, with no dangling bond, by Wooten, Winer and Weaire's bond switching on our own rough springs, at a chosen 2.3 g/cm³, so its chemistry is assumed, and a deposited film has more defects. The learned potential PET-MAD-S 1.6 then relaxed each, with or without a brief anneal, and kept whichever of 50 or more local disturbances lowered it, and r²SCAN+rVV10 relaxed it to zero stress. This record uses 3 of them.", "check_against_measurements": "This film and charge haven't been checked. In the method's main check, which it missed, singly charged ions' barriers in SiO₂ and As₂Se₃ were about a quarter too low. Six looser comparisons were from 56% too low to 31% too high, and four disputed or doubtful measurements were missed by factors of 2 to 9.", "known_errors": "Cells' barriers scatter by a median 21% of their mean. A missed chain leaves a barrier too high, and a missed site too low. Searched twice as hard from another seed, 11 barriers under 2.8 eV moved by a mean of 7% (37% at worst). Higher ones are usually too high: 11 moved by a mean of 12% (39% at worst), mostly downwards. The RPA, at r²SCAN's structures, differed from 113 full shells' barriers by a mean of 4%, and VASP's r²SCAN from 14 barriers by 1%. In cells four times as large, 9 barriers at charge +1 moved by a mean of 1.4%, and 3 other saddles weren't found again. Real films have rarer and deeper traps, and other defects, than a few small cells do.", "film_alone": {"atoms_in_a_cell": {"Si": 42, "C": 10, "O": 64}, "density_g_per_cm3": 2.38, "r²SCAN_permittivity_at_Γ_as_a_median_of_three_cells": {"static": 4.67, "optical": 2.57}, "gap_at_Γ_eV": {"r²SCAN": 5.34, "r²SCAN+rVV10": 5.29, "PBEsol": 4.69, "HSE06": 6.15, "DD-PBE0": 8.11}}, "definitions": "A cell's barrier is the highest top on the lowest chain of hops found that takes the guest from its lowest site to a site at least 10 Å away, and counts from the lowest site. The search, in r²SCAN, pulled the guest from the low sites in many directions, ran elastic bands between some of them, converged the saddles that mattered, and relaxed to both sides of each. The other methods were run only at the first site and r²SCAN's one or two highest tops, so they can miss their own highest. It's that atom's own barrier, with no field and no other defect. The charge is the whole cell's, and the barrier has no correction for its images. The film's strain energy is that of its atoms as they stand, with the guest taken away, over the untouched film. Its lasting change compares the last site with the first, each emptied and relaxed. Two of the film's atoms count as bonded up to 0.33 Å over their covalent radii's sum, unless both are Si, Ge, B or P and they share two or more N, O or C neighbours. A bond is listed as broken or made only if their distance also changes by over 0.5 Å, and a metal's contacts with metals, Si or Ge aren't listed.", "this_charge's_mean_energy_over_the_stablest_at_mid-gap_eV": {"r²SCAN": 0.0, "HSE06": 0.0}, "mean_barrier_eV": {"r²SCAN": 0.48, "r²SCAN+rVV10": 0.49, "PBEsol": 0.48, "HSE06": 0.45, "DD-PBE0": 0.47}, "methods_spread_percent_of_r²SCAN's": 8, "methods_agree_on_the_cells'_order": true, "rates": {"about": "log₁₀ of the rate a second of such a move, from each method's mean barrier, with an assumed prefactor of 10¹³ a second, no field, and the film and the charge unchanged. An error of 0.2 eV is 1.5 powers of ten at 400 °C.", "100 °C": {"r²SCAN": 6.5, "r²SCAN+rVV10": 6.4, "PBEsol": 6.5, "HSE06": 6.9, "DD-PBE0": 6.7, "r²SCAN's_slowest_and_fastest_cells": [6.4, 6.7]}, "400 °C": {"r²SCAN": 9.4, "r²SCAN+rVV10": 9.3, "PBEsol": 9.4, "HSE06": 9.6, "DD-PBE0": 9.5, "r²SCAN's_slowest_and_fastest_cells": [9.3, 9.5]}}, "by_cell": {"cell 1": {"search": "187 pulls and 2 bands met 35 sites and 8 converged saddles, in 4,238 force calls, of which the last 3,640 gained little or nothing.", "barrier_eV": {"r²SCAN": 0.48, "r²SCAN+rVV10": 0.5, "PBEsol": 0.49, "HSE06": 0.42, "DD-PBE0": 0.45}, "r²SCAN": {"lowest_site": {"film's_bonds_changed": "none", "neighbours_Å": "O 2.38, O 2.46", "guest's_Bader_charge_e": 0.88, "cell's_moment_μB": 0, "lowest_empty_level": {"over_the_film's_valence_edge_eV": 4.49, "share_on_the_guest": 0.6}, "film's_strain_energy_eV": 0.27, "atoms_within_3.6_Å_of_the_guest_xyz": "O 2.11 -1.07 0.28; O 0.93 1.28 -1.88; O -2.03 -1.77 -0.95; O 2.64 1.43 0.58; O -0.23 3.06 -0.55; O -2.78 0.65 -1.38; Si 3.22 -0.04 0.90; O -0.29 2.63 2.10; Si -3.27 -0.77 -0.72; O 1.19 -3.13 -0.82; O -3.29 -0.64 0.89; Si 0.87 2.95 -1.72"}, "highest_top": {"distance_from_the_lowest_site_Å": 9.9, "film's_bonds_changed_since_then": "none", "neighbours_Å": "O 2.35", "guest's_Bader_charge_e": 0.88, "cell's_moment_μB": 0, "lowest_empty_level": {"over_the_film's_valence_edge_eV": 3.47, "share_on_the_guest": 0.69}, "film's_strain_energy_eV": 0.27, "atoms_within_3.6_Å_of_the_guest_xyz": "O -1.06 1.77 1.12; O -1.26 1.81 -2.07; O 0.80 -2.72 -1.35; O -1.85 -2.06 1.52; O 1.07 1.71 2.48; Si 0.18 2.77 1.65; Si -2.37 1.24 2.07; O 1.02 3.21 0.34"}, "hops": [{"top_eV": 0.29, "neighbours_at_the_top_Å": "O 2.43", "next_site_eV": 0.14, "neighbours_there_Å": "O 2.31, O 2.47", "guest_moves_Å": 3.1, "film's_largest_move_Å": 0.1}, {"top_eV": 0.41, "neighbours_at_the_top_Å": "O 2.22", "next_site_eV": 0.18, "neighbours_there_Å": "none (the nearest is O at 2.50)", "guest_moves_Å": 5.4, "film's_largest_move_Å": 0.1, "lesser_sites_passed": 1}, {"top_eV": 0.41, "neighbours_at_the_top_Å": "O 2.33", "next_site_eV": 0.34, "neighbours_there_Å": "O 2.37, O 2.48", "guest_moves_Å": 3.0, "film's_largest_move_Å": 0.1}, {"top_eV": 0.48, "neighbours_at_the_top_Å": "O 2.35", "next_site_eV": 0.16, "neighbours_there_Å": "O 2.35", "guest_moves_Å": 5.3, "film's_largest_move_Å": 0.1, "lesser_sites_passed": 1}], "film's_bonds_changed_at_the_end": "none", "lasting_change_in_the_film_eV": 0.0}}, "cell 2": {"search": "118 pulls and 11 bands met 25 sites and 14 converged saddles, in 4,587 force calls, of which the last 3,650 gained little or nothing.", "barrier_eV": {"r²SCAN": 0.46, "r²SCAN+rVV10": 0.48, "PBEsol": 0.47, "HSE06": 0.44, "DD-PBE0": 0.48}, "r²SCAN": {"lowest_site": {"film's_bonds_changed": "none", "neighbours_Å": "O 2.31", "guest's_Bader_charge_e": 0.86, "cell's_moment_μB": 0, "lowest_empty_level": {"over_the_film's_valence_edge_eV": 3.97, "share_on_the_guest": 0.66}, "film's_strain_energy_eV": 0.35, "atoms_within_3.6_Å_of_the_guest_xyz": "O 0.76 0.76 2.05; O -1.06 -2.06 1.03; O -2.60 -0.05 1.07; O 2.88 -0.07 0.98; Si 2.37 0.40 2.45; Si -2.63 -1.70 1.41"}, "highest_top": {"distance_from_the_lowest_site_Å": 6.9, "film's_bonds_changed_since_then": "none", "neighbours_Å": "O 2.47", "guest's_Bader_charge_e": 0.89, "cell's_moment_μB": 0, "lowest_empty_level": {"over_the_film's_valence_edge_eV": 3.4, "share_on_the_guest": 0.72}, "film's_strain_energy_eV": 0.32, "atoms_within_3.6_Å_of_the_guest_xyz": "O 0.74 2.02 -1.21; O 2.58 0.41 -0.15; O 0.06 0.53 2.89; Si 2.39 1.84 -0.96; O 0.51 2.79 1.69; Si -0.42 2.10 2.84"}, "hops": [{"top_eV": 0.45, "neighbours_at_the_top_Å": "O 2.19", "next_site_eV": 0.18, "neighbours_there_Å": "O 2.42", "guest_moves_Å": 5.6, "film's_largest_move_Å": 0.2, "lesser_sites_passed": 1}, {"top_eV": 0.46, "neighbours_at_the_top_Å": "O 2.47", "next_site_eV": 0.32, "neighbours_there_Å": "O 2.31", "guest_moves_Å": 4.9, "film's_largest_move_Å": 0.2}, {"top_eV": 0.44, "neighbours_at_the_top_Å": "O 2.44", "next_site_eV": 0.29, "neighbours_there_Å": "O 2.19", "guest_moves_Å": 4.0, "film's_largest_move_Å": 0.1}, {"top_eV": 0.39, "neighbours_at_the_top_Å": "none (the nearest is O at 2.49)", "next_site_eV": 0.38, "neighbours_there_Å": "none (the nearest is O at 2.50)", "guest_moves_Å": 1.5, "film's_largest_move_Å": 0.1}], "film's_bonds_changed_at_the_end": "none", "lasting_change_in_the_film_eV": 0.0}}, "cell 3": {"search": "178 pulls and 3 bands met 35 sites and 5 converged saddles, in 4,248 force calls, of which the last 3,647 gained little or nothing.", "barrier_eV": {"r²SCAN": 0.49, "r²SCAN+rVV10": 0.51, "PBEsol": 0.47, "HSE06": 0.48, "DD-PBE0": 0.47}, "r²SCAN": {"lowest_site": {"film's_bonds_changed": "none", "neighbours_Å": "none (the nearest is O at 2.68)", "guest's_Bader_charge_e": 0.89, "cell's_moment_μB": 0, "lowest_empty_level": {"over_the_film's_valence_edge_eV": 4.38, "share_on_the_guest": 0.58}, "film's_strain_energy_eV": 0.24, "atoms_within_3.6_Å_of_the_guest_xyz": "O -0.49 1.42 -2.22; O 1.65 1.84 -1.18; O 2.06 -0.68 -1.74; O -2.44 -0.41 -1.36; O -0.29 -1.43 -2.59; O 1.75 2.02 1.39; O -1.15 -0.50 3.00; O -2.30 2.18 1.00; Si 1.03 1.80 -2.71; Si -1.83 -0.90 -2.83; Si 2.04 2.84 0.04; Si 1.24 -1.11 -3.11"}, "highest_top": {"distance_from_the_lowest_site_Å": 10.5, "film's_bonds_changed_since_then": "none", "neighbours_Å": "none (the nearest is O at 2.53)", "guest's_Bader_charge_e": 0.88, "cell's_moment_μB": 0, "lowest_empty_level": {"over_the_film's_valence_edge_eV": 3.68, "share_on_the_guest": 0.71}, "film's_strain_energy_eV": 0.3, "atoms_within_3.6_Å_of_the_guest_xyz": "O -1.70 -0.19 1.86; O -2.36 -1.22 -0.23; O 1.30 1.81 1.54; Si -2.25 -1.62 1.33; O 2.48 1.65 -0.88; O -0.96 -2.61 1.37; O 0.75 -2.30 -2.07; O -1.59 -1.10 -2.75; O 1.88 -1.23 2.55; Si 2.73 1.94 0.70; Si -0.08 -1.45 -3.25; O 3.39 0.47 1.07; O 0.61 0.00 -3.54"}, "hops": [{"top_eV": 0.3, "neighbours_at_the_top_Å": "O 2.40", "next_site_eV": 0.13, "neighbours_there_Å": "none (the nearest is O at 2.51)", "guest_moves_Å": 5.0, "film's_largest_move_Å": 0.1, "lesser_sites_passed": 1}, {"top_eV": 0.39, "neighbours_at_the_top_Å": "none (the nearest is O at 2.53)", "next_site_eV": 0.27, "neighbours_there_Å": "O 2.33", "guest_moves_Å": 3.8, "film's_largest_move_Å": 0.1}, {"top_eV": 0.49, "neighbours_at_the_top_Å": "none (the nearest is O at 2.53)", "next_site_eV": 0.41, "neighbours_there_Å": "none (the nearest is O at 2.49)", "guest_moves_Å": 4.3, "film's_largest_move_Å": 0.1, "lesser_sites_passed": 1}], "film's_bonds_changed_at_the_end": "none", "lasting_change_in_the_film_eV": 0.0}}}, "run_times": ["further relaxations at one charge, in r²SCAN at the searches' cutoff, in our DFT code, 3 runs (117 atoms): 1,384 to 1,893 s each on 8 vCPUs (Intel Xeon).", "a stretch of the search for hops, in r²SCAN at the searches' cutoff, in our DFT code, 5 runs (117 atoms): 2,433 to 7,490 s each on 16 vCPUs (AMD EPYC, Intel Xeon).", "single points in r²SCAN, with the search for lower states, in our DFT code, 8 runs (116 to 117 atoms): 84 to 1,307 s each on 8 vCPUs (AMD EPYC, Intel Xeon).", "single points in r²SCAN, then r²SCAN+rVV10, then PBEsol, with the search for lower states, in our DFT code, 9 runs (117 atoms): 73 to 162 s each on 8 vCPUs (AMD EPYC, AMD EPYC 9755, Intel Xeon).", "single points in HSE06, then DD-PBE0, with the search for lower states, in our DFT code, 9 runs (117 atoms): 14 to 45 s each on one H100.", "relaxations of the film with the guest taken out, in r²SCAN at the searches' cutoff, in our DFT code, 3 runs (116 atoms): 110 to 521 s each on 4 vCPUs (AMD EPYC, Intel Xeon)."]}